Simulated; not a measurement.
{"formula": "BaCu2MnCl8", "space_group": "C2/m", "property": "electric field gradients and quadrupole couplings", "method": {"name": "r²SCAN+U+rVV10 (U = 3 eV on Cu and 1.7 eV on Mn)", "program": "dft", "known_error": "In our tests on 74 crystals, none a known magnet or with a U, 83 quadrupole couplings lay typically 10% from the measured ones, but small ones can be far off, and in four salts with nearly degenerate d orbitals Fe's Mössbauer splittings were mostly 1.6 to 3 times too large."}, "notes": ["The gradients are for atoms at rest. Vzz is the tensor's principal value of largest size. A coupling is the size of eQVzz/h, for the isotope's tabulated quadrupole moment Q (Stone, IAEA, INDC(NDS)-0833, 2021). A site's number counts its element's sites in the structure's order.", "The gradients are those of the magnetic state, whose order, uneven filling of the orbitals or slight distortion can give a site a gradient or an asymmetry that the structure's symmetry forbids. Where it makes a site's atoms differ, the largest is given. An NQR line leaves out the hyperfine field of that order, which would split it.", "The remaining notes are on the crystal's structure and ground state.", "In our tests on five chlorides and bromides, the gap in r²SCAN with a U was up to 1.5 eV too narrow.", "r²SCAN+U+rVV10 can choose the wrong magnetic order, or give one to a crystal that really has none.", "Where Cu is beyond divalent, the gap and the moments can be false: r²SCAN with a U gave both to LaCuO₃, whose films are paramagnetic metals (Wang et al., arXiv:2504.07369, 2025)."], "caution": "Some of these results are doubtful; see the notes after them.", "values": {"sites": {"Ba": {"Vzz_1e21_V_per_m2": -8.94, "asymmetry": 0.85, "isotope": "137Ba", "quadrupole_coupling_size_MHz": 51.0, "highest_NQR_line_MHz": 28.4}, "Cu": {"Vzz_1e21_V_per_m2": -13.5, "asymmetry": 0.9, "Vzz_axis": "along a", "isotope": "63Cu", "quadrupole_coupling_size_MHz": 71.8, "highest_NQR_line_MHz": 40.4}, "Mn": {"Vzz_1e21_V_per_m2": -1.46, "asymmetry": 0.47, "isotope": "55Mn", "quadrupole_coupling_size_MHz": 11.6, "highest_NQR_line_MHz": 3.36}, "Cl1": {"Vzz_1e21_V_per_m2": 15.3, "asymmetry": 0.79, "isotope": "35Cl", "quadrupole_coupling_size_MHz": 30.2, "highest_NQR_line_MHz": 16.6}, "Cl2": {"Vzz_1e21_V_per_m2": 11.6, "asymmetry": 0.12, "isotope": "35Cl", "quadrupole_coupling_size_MHz": 23.0, "highest_NQR_line_MHz": 11.5}, "Cl3": {"Vzz_1e21_V_per_m2": 10.3, "asymmetry": 0.61, "isotope": "35Cl", "quadrupole_coupling_size_MHz": 20.3, "highest_NQR_line_MHz": 10.8}}}, "structure": {"cell": {"a": 9.332, "b": 7.193, "c": 9.092, "beta": 92.4}, "sites": [["Ba", "2a", 0, 0, 0], ["Cu", "4i", 0.3643, 0, 0.7214], ["Mn", "2c", 0, 0, 0.5], ["Cl", "4i", 0.2617, 0, 0.5004], ["Cl", "4i", 0.3243, 0, 0.9596], ["Cl", "8j", 0.001, 0.2327, 0.7102]], "relaxed_in": "r²SCAN+U+rVV10 (U = 3 eV on Cu and 1.7 eV on Mn)", "starting_structure": "a calculated one from the Alexandria database"}, "ground_state": {"method": "r²SCAN+U+rVV10", "program": "dft", "energy_above_hull_meV_per_atom": 94, "magnetic_order": "ferrimagnetic", "kind_of_order_is_decided_in_this_method": false}, "notes_on_the_results": {"notes": ["By Löwdin's projections, Cu's d orbitals hold 9.42 electrons, and dxy + dx²−y² − (dxz + dyz)/2 − dz² is −0.46, with z along the axis of Vzz. These counts move charge from anions to cations, so they compare only between sites with like neighbours, and to about 0.03 electron. A positive imbalance makes Vzz more positive, but uneven p orbitals, which aren't counted, often outweigh it.", "Where the asymmetry is near 1, Vzz's sign and axis say little.", "The remaining notes are on the crystal's structure and ground state.", "The magnetic order is undecided, since the lowest states are too close to rank with confidence.", "The electrons with a U may settle in several states, and this is the lowest that a search found in this cell."]}, "run_times": {"this_property": ["r²SCAN+U+rVV10 single point with electric field gradients (12 atoms, 128 k-points, spin-polarised): 44 s on 16 vCPUs (Intel Xeon).", "r²SCAN+U+rVV10 single point (12 atoms, 128 k-points, spin-polarised): 36 s on 16 vCPUs (Intel Xeon).", "Together these used 21 vCPU-minutes."]}}